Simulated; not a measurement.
{"formula": "MnPtSn", "space_group": "F-43m", "property": "relaxed structure and ground state", "method": {"name": "revPBE+D3", "program": "dft", "in_general": "The crystal is relaxed with density functional theory in a plane-wave PAW code, using revPBE+D3, with spin. That is revPBE, a GGA functional, with the D3(BJ) correction for dispersion forces. DFT starts from a learned potential's guess (PET-MAD or PET-OMat) where that lies near the starting structure, and from the starting structure too where the guess goes far. A few collinear magnetic orders are tried wherever a moment survives, and the relaxation keeps the starting symmetry unless such an order lowers it. All this is at 0 K, for perfectly ordered crystals, without zero-point energy, spin–orbit coupling or a Hubbard U."}, "values": {"volume_Å3_per_atom": 19.19, "density_g_per_cm3": 10.63, "formation_energy_eV_per_atom": -0.24, "band_gap_eV": 0.0, "magnetic_order": "ferromagnetic", "net_spin_moment_μB_per_formula_unit": 3.59, "largest_atomic_spin_moment_μB": 3.67}, "structure": {"cell": {"a": 6.13}, "sites": [["Mn", "4a", 0, 0, 0], ["Pt", "4c", 0.25, 0.25, 0.25], ["Sn", "4b", 0.5, 0.5, 0.5]], "relaxed_in": "revPBE+D3", "starting_structure": "a measured one from the Crystallography Open Database", "before_relaxation": {"space_group": "F-43m", "cell": {"a": 6.263}, "sites": [["Mn", "4a", 0, 0, 0], ["Pt", "4c", 0.25, 0.25, 0.25], ["Sn", "4b", 0.5, 0.5, 0.5]]}}, "measured": ["Measured at an unlisted temperature: a = 6.263 Å (Masumoto and Watanabe, Transactions of the Japan Institute of Metals, 1973; COD 1522488). The relaxed volume is 6.2% smaller."], "notes_on_the_results": {"notes": ["Relaxed MnPtSn: space group F-43m, 3 atoms in the primitive cell, 19.19 Å³ per atom, 10.63 g/cm³", "Neighbours: Mn has 4 Pt at 2.65 Å and 6 Sn at 3.06 Å. Pt has 4 Mn at 2.65 Å and 4 Sn at 2.65 Å. Sn has 4 Pt at 2.65 Å and 6 Mn at 3.06 Å.", "Formation energy: −0.240 eV per atom, from antiferromagnetic γ-Mn (space group I4/mmm, not its usual form), fcc Pt (space group Fm-3m) and white Sn (space group I4_1/amd; revPBE+D3 puts this form 96 meV per atom lower than grey Sn).", "Magnetism: ferromagnetic, with a net moment of 3.59 μB per formula unit (μ₀M = 0.726 T). The moments within atomic spheres, whose radii are about 0.4 of each atom's shortest bond and so grow with it, are Mn 3.67, Pt 0.05, Sn −0.09 μB.", "This is the lowest state found from five collinear starts. On the structure relaxed from parallel spins, rougher runs with fewer k-points give the states these energies in meV per Mn, by the share of Mn–Mn pairs that are opposed: parallel, 0; 1/4 at 4.33 Å and half at 6.13 Å, +30; half at 4.33 Å and all at 6.13 Å, +72; 2/3 at 4.33 Å and none at 6.13 Å, +91. With each relaxed and with the full k-points, the best other state of short period lies 61 meV per Mn higher. An order that turns over less often, as with two layers up and two down, or unevenly, as with one spin in four, lies closer to parallel spins, at +31 meV per Mn with the full k-points, but isn't counted as the best other state. The list leaves out further states, from +95 up.", "Band gap (revPBE+D3): none, so it is a metal. The density of states at the Fermi level, averaged over about 0.1 eV, is 0.63 per eV per atom. Its spin polarisation is 23%, in favour of the minority spin."]}, "run_times": {"this_calculation": ["revPBE+D3 single point, 7 runs (spin-polarised): from 5 s (3 atoms, 6×6×6 k-mesh) to 26 s (12 atoms, 128 k-points, light settings) on 4 vCPUs (Intel Xeon), summing to 1.8 min.", "revPBE+D3 single point (12 atoms, 1,024 k-points, spin-polarised): 15 s on 16 vCPUs (AMD EPYC).", "revPBE+D3 relaxation, 4 runs (spin-polarised): from 10 s (3 atoms, 9×9×9 k-mesh, 5 steps) to 26 s (3 atoms, 15×15×15 k-mesh, 4 steps) on 4 vCPUs (Intel Xeon), summing to 77 s.", "revPBE+D3 relaxation (12 atoms, 196 k-points, spin-polarised, 4 steps): 13 s on 16 vCPUs (Intel Xeon).", "revPBE+D3 single point with band energies (3 atoms, 16×16×16 k-mesh, bands at 132 k-points, spin-polarised): 20 s on 4 vCPUs (Intel Xeon).", "s-dftd3, D3 dispersion energies at several volumes (3 atoms): 1 s on 4 vCPUs (AMD EPYC).", "Together these used 21 vCPU-minutes."]}}